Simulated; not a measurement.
{"formula": "AgAu2Zn2", "space_group": "C2/m", "property": "orbital make-up of the electronic states", "method": {"name": "r²SCAN, with Löwdin's projections of the states", "program": "our DFT code", "known_error": "In our tests on 61 crystals, our DFT code and VASP agreed within 0.05 eV on a centre and 1 point on a share nine times in ten, but another choice of orbitals often changes a share by 10 to 60% of itself, and typically moves a centre by 0.1 eV, or by 0.3 for an early metal's d and 0.7 for a metal's p."}, "notes": ["Our DFT code projects the states on free atoms' orbitals, made orthogonal by Löwdin's method, and our own script averages over energy, so counts and shares are approximate.", "A shell's centre is the mean energy of the middle 80% of its filled states, over all its element's atoms, and its marks are the means around their 10% and 90% points. Its count includes its share of the bonds, so a formally empty shell has one too.", "In our tests against measurement (in arXiv:1505.05245 and arXiv:2007.11150), r²SCAN put the d states of Zn and Cd 1.6 to 3.2 eV too high.", "Energies are from the Fermi level, and states are counted down to −12 eV, or −17 for Zn 3d. A shell may have gaps between its marks, so its centre is a mean and needn't be a level. Weight in a distant band can pull a mark far out, and the centre too.", "Densities of states are of both spins, and are converged to about 5%, except beside narrow peaks and in dips. Those at the Fermi level are averaged over about 0.1 eV, so beside a steep edge they take in its tail.", "These states are calculated without spin–orbit coupling, which would split Au 5d."], "caution": "Some of these results are doubtful; see the notes after them.", "structure": {"cell": {"a": 8.555, "b": 4.081, "c": 5.978, "beta": 129.85}, "sites": [["Ag", "2a", 0, 0, 0], ["Au", "4i", 0.2098, 0, 0.6374], ["Zn", "4i", 0.4167, 0, 0.2199]], "relaxed_in": "r²SCAN", "starting_structure": "a calculated one from the Alexandria database"}, "values": {"filled_shells": {"Ag 4d": {"electrons_per_atom": 9.9, "centre_eV": -5.19, "lower_mark_eV": -6.7, "upper_mark_eV": -3.7}, "Au 5d": {"electrons_per_atom": 9.8, "centre_eV": -4.95, "lower_mark_eV": -6.9, "upper_mark_eV": -3.5}, "Zn 3d": {"electrons_per_atom": 10.0, "centre_eV": -7.83, "lower_mark_eV": -8.2, "upper_mark_eV": -6.8}}, "states_at_the_fermi_level_per_eV_per_atom": 0.23, "mean_states_per_eV_per_atom_in_ranges_from_the_fermi_level": {"−1.5 to 0 eV": 0.26, "−0.3 to 0 eV": 0.23, "0 to 0.3 eV": 0.23, "0 to 1.5 eV": 0.23}, "shares_at_the_fermi_level_percent": {"Au 5d": 10, "Ag 4d": 3, "Zn 3d": 1, "the rest": 87}, "states_at_the_fermi_level_per_eV_per_atom_of_its_element": {"Ag 4d": 0.033, "Au 5d": 0.054, "Zn 3d": 0.005}}, "ground_state": {"method": "r²SCAN", "program": "our DFT code", "energy_above_hull_meV_per_atom": 26, "magnetic_order": "none"}, "notes_on_the_results": {"notes": ["Within 1.5 eV of the Fermi level the density of states, per eV and atom and averaged over about 0.1 eV, is highest (0.28) at −1.25 eV. Within 1.5 eV of the Fermi level it is lowest (0.21) at the upper end of that range.", "The rest of the states lies in shells that aren't named, such as most elements' outer s, or in no orbital, as between the atoms. At the Fermi level it is so large that the named shells are a poor description. Most metals' empty p shells aren't projected on, so their neighbours' counts and shares take in part of that weight."]}, "run_times": {"this_property": ["Our DFT code, r²SCAN single point with density of states (5 atoms, 10×10×10 k-mesh, 19×19×19 k-mesh for the density of states): 36 s on 16 vCPUs (AMD EPYC)."]}}